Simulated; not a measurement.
{"formula": "Mn2GeC", "space_group": "P6_3/mmc", "property": "optical response and colour of a metal", "method": {"name": "r²SCAN", "program": "dft", "known_error": "In our tests on 21 metals, its reflectance near 633 nm missed the measured one by 4 percentage points in the median, but by 19 to 28 in copper, TiN and AuAl₂, and in an earlier test by 38 in VN."}, "notes": ["The spectrum is that of independent particles, without local fields or spin–orbit coupling. The free electrons' damping isn't calculated, but taken as 0.1 eV. The transitions between bands are smeared by 0.1 eV, and their lifetimes, which would smooth peaks and dips, are left out.", "A reflectance is a flat surface's at normal incidence, and the colour is that of its mirror reflection in daylight. They and ε are means over polarisations. The film is free-standing and has that mean ε, and the sunlight is AM1.5G. The sphere is far smaller than the wavelength, and a value for a range is a mean over photon energy.", "These are the figures of the magnetic order that is given, and can change much with that order. The plasma energy and colour can be far off if the moments are false.", "The remaining notes are on the crystal's structure and ground state.", "r²SCAN can give a metal moments that are too large, or that the real one lacks, and can choose the wrong order."], "caution": "Some of these results are doubtful; see the notes after them.", "values": {"unscreened_plasma_energy_of_free_electrons_eV": null, "polarisation_of_plasmon_and_onset": "none, as they are those of the mean ε", "lowest_plasmon_eV": null, "interband_onset_eV": null, "reflectance_percent": {"450 nm": 50, "550 nm": 52, "633 nm": 55, "650 nm": 55}, "permittivity_at_633_nm": {"ε1": 9.1, "ε2": 28}, "interband_ε2": {"0.5 eV": 15, "0.75 eV": 38, "1 eV": 36, "1.25 eV": 31, "1.5 eV": 33, "2 eV": 29, "3 eV": 20, "5 eV": 12}, "colour_CIELAB": {"L*": 78, "a*": 2, "b*": 4, "C*": 4}, "sunlight_absorbed_by_an_opaque_piece_percent": 45, "daylight_through_a_10_nm_film_percent": 19, "width_of_hyperbolic_range_eV": 0.0, "absorption_of_a_small_sphere_in_water_um2_per_um3": {"400 to 700 nm": 10, "700 to 1350 nm": 3.0}, "mean_interband_ε2_from_800_to_2500_nm": 32}, "structure": {"cell": {"a": 2.958, "c": 11.844}, "sites": [["Mn", "4f", "1/3", "2/3", 0.5872], ["Ge", "2c", "1/3", "2/3", 0.25], ["C", "2a", 0, 0, 0]], "relaxed_in": "r²SCAN", "starting_structure": "a calculated one, made by putting other elements into a structure from the Materials Project or the Crystallography Open Database and relaxing it with the learned potential PET-OMat"}, "ground_state": {"method": "r²SCAN", "program": "dft", "energy_above_hull_meV_per_atom": 69, "magnetic_order": "antiferromagnetic"}, "notes_on_the_results": {"notes": ["In this method it is a semimetal, whose few free carriers depend on how the Fermi level is smeared. Their plasma energy comes out about 1.5 eV, which is too rough to count as a value, and the plasmon gets none either.", "Up to 8 eV, the mean ε₂ of the transitions between bands has a local peak of 41 at 0.9 eV. It is already over 1 at 0.3 eV, the lowest energy that is looked at, so no onset is given.", "At 633 nm, depending on the polarisation, it reflects 57% across c and 52% along c, a contrast of 6 points by the unrounded values.", "The absorption of a small sphere of it in water has no strong, clear peak between 0.5 and 5 eV, but rises to 43 μm² per μm³ by 5 eV. The sphere's plasmon needs ε₁ near −3.5 and a small ε₂.", "From 3.72 eV to 4.76 eV, ε₁ is negative for one polarisation and positive for another, and that is the widest of several such stretches. But to count as hyperbolic it has to be larger in size than ε₂ in both, and no such range is 0.05 eV wide. Within that stretch it comes nearest at 3.96 eV, where ε is −3.8 + 16i across c and 3.4 + 13i along c."]}, "run_times": {"this_property": ["r²SCAN single point with independent-particle optics (8 atoms, 1,445 k-points, 99 bands, k·p interpolation between the k-points, spin-polarised): 3.5 min on 4 vCPUs (AMD EPYC)."]}}